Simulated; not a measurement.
{"material": "amorphous SiO₂/largely crystalline HfO₂ with an oxide layer of 50% Rb and 50% Tb", "family": "dipole layers between amorphous silica and largely crystalline hafnia", "design": {"dopant": "Rb", "codopant": "Tb", "share": 50}, "added_cations_1e14_per_cm2": {"Rb": 3.63, "Tb": 3.63}, "method": "Learned potentials made this structure. NEP89 quenched the two films, and PET-MAD relaxed them, and then, with every mass set to 25 u, melted the middle of the stack at 5000 K, held it at 3200 K for 4.5 ps, cooled it to 1400 K in 9 ps and then to 100 K, and relaxed it. r²SCAN in our DFT code at 500 eV (PAW, Γ point, dipole correction) then relaxed it for up to 12 steps, towards 0.12 eV/Å. Atoms tagged 0 stayed where the potentials put them, and those tagged 2 moved as one body. The undoped stacks' and crystalline oxides' values were calculated beforehand in our DFT code, with the same PAW files. A threshold shift is the vacuum step of a blank, which is the same stack with a layer of HfO₂, less this stack's. The learned potential is poor for open 4f shells, so it melted Y in place of Tb, and only the DFT relaxation tells the two apart. There Tb is trivalent, with its 4f electrons held in the core, so their levels are left out of the gap.", "check_against_measurements": "This method missed its check: for six elements, differences between mean shifts were 0.32 V off, where 0.25 was allowed and predicting no change gives 0.44. That supports a large change's direction, and not its size. The other quantities are unchecked. No measured shift was compared for Rb. No measured shift was compared for Tb.", "limits": "There is no silicon channel, gate metal or fixed charge, and the layer was put at the interface by hand. The potentials have no explicit long-range electrostatics. PET-MAD's energies favour large dipoles more than r²SCAN's do, so it probably exaggerates differences between layers. The slab's free faces can set its gap. The melt's height is fixed by an assumed volume for each oxide, which the added thickness mostly repeats.", "note": "This is one small glass. Its step scatters from glass to glass by 0.6 to 1.2 V, depending on the layer, so only the mean of many is a prediction. A state's shares are as our DFT code divides it among the atoms, and another division would give other shares.", "caution": "Some of these results are doubtful; see the notes after them.", "zero_of_the_shifts": "The blank only adds HfO₂ to HfO₂, which should shift nothing, yet its vacuum step lies 0.26 ± 0.05 V from that of the stack with no layer, for an unknown cause. So the zero of these shifts is unsure by about that much, and those from the blank were mostly more negative than the measured ones.", "threshold_shift_of_all_cells_V": {"mean": -1.155, "standard_error": 0.095, "cells": 125, "mean_from_the_stack_with_no_layer": -0.887}, "r2SCAN": {"vacuum_step_hafnia_less_silica_eV": 1.733, "slab_gap_eV": 2.638, "highest_filled_state_shares": {"Si": 0.0, "O": 0.96, "Hf": 0.04, "Rb": 0.0, "Tb": 0.0}, "lowest_empty_state_shares": {"Si": 0.2, "O": 0.73, "Hf": 0.0, "Rb": 0.07, "Tb": 0.0}, "threshold_shift_V": -4.038, "largest_force_left_eV_per_angstrom": 0.051, "dopants": {"Rb": {"effective_coordination_number": 5.66, "oxygen_bond_angstrom": 2.925, "share_of_its_oxygens_on_Si": 0.54, "share_of_its_oxygens_on_Hf": 0.5}, "Tb": {"effective_coordination_number": 5.31, "oxygen_bond_angstrom": 2.289, "share_of_its_oxygens_on_Si": 0.5, "share_of_its_oxygens_on_Hf": 0.61}}, "Si_O_Si_bridges": 43, "oxygens_on_one_Si": 10, "O_O_bonds": 0}, "structure_from_the_learned_potentials": {"cell_angstrom": [10.5, 10.5, 29.0], "elements": "Si O Si Si Si O O Si O O Si O O O O O Si O Si O O O O Si O Si Si O O O O Si O O O Si Si Si O O O Si Si Si Si O Si O O O O O O Si O O Si O O O O O O O O O Si O O Si O O Hf Hf O O O O Hf O Hf O O O O O O O Hf O O O O Hf Hf O O O Hf Hf O O Hf Hf O O O Hf O O O O O O O Hf Hf O Hf O O O O O O O O Hf O Hf O Hf Hf O O Hf O Hf O Hf O Hf Hf O O O Rb O Tb O Tb Tb O Rb O Tb O O Rb Rb", "tags": "0001010000011000011101010110001101000011101101101010110000110100111010112122212111221112112122221221222122112211222122111122111212112112212211111111111111111111", "positions_angstrom": [[4.517, 4.554, 6.033], [3.075, 4.313, 6.726], [4.161, 9.939, 6.05], [7.558, 5.171, 13.502], [8.043, 7.101, 6.116], [4.224, 0.755, 10.071], [4.951, 3.144, 5.376], [3.866, 0.668, 8.531], [1.1, 3.578, 8.393], [8.564, 9.489, 8.482], [5.426, 1.963, 6.393], [7.45, 9.776, 11.054], [0.243, 1.164, 10.661], [9.339, 2.092, 8.121], [1.422, 2.11, 6.286], [8.844, 5.83, 5.519], [1.598, 0.598, 6.866], [6.859, 6.064, 14.652], [3.575, 0.34, 11.518], [8.137, 7.418, 10.233], [9.036, 8.365, 6.178], [3.221, 1.7, 12.307], [6.899, 2.22, 6.959], [8.338, 2.341, 13.896], [2.257, 0.732, 8.345], [6.805, 6.669, 10.802], [8.552, 8.996, 10.073], [7.51, 6.721, 7.613], [4.508, 1.939, 7.747], [8.569, 0.456, 6.224], [4.074, 7.716, 13.652], [0.548, 10.217, 11.35], [5.689, 4.797, 7.14], [1.945, 9.202, 14.184], [2.621, 10.382, 5.831], [6.006, 6.187, 7.912], [9.541, 4.578, 6.235], [8.461, 1.982, 6.74], [1.698, 6.936, 12.602], [5.931, 6.015, 9.532], [10.108, 9.146, 10.574], [9.264, 9.726, 7.014], [2.14, 2.441, 13.324], [2.486, 7.705, 13.804], [1.624, 3.633, 6.84], [1.71, 1.284, 14.376], [0.867, 10.368, 14.344], [5.227, 0.574, 5.578], [5.819, 7.818, 11.378], [0.638, 4.596, 5.975], [0.864, 3.025, 12.389], [5.017, 7.252, 7.191], [0.075, 10.358, 12.879], [6.25, 9.215, 12.134], [9.304, 4.631, 7.868], [4.519, 5.859, 5.042], [5.155, 7.275, 5.565], [0.322, 10.137, 7.059], [9.155, 5.339, 13.643], [4.876, 10.126, 12.154], [6.736, 7.377, 5.181], [9.618, 2.735, 14.754], [4.384, 8.617, 5.144], [4.37, 9.854, 7.69], [7.066, 5.524, 11.909], [9.754, 3.548, 10.329], [10.158, 2.443, 11.473], [8.979, 3.137, 5.718], [2.2, 9.956, 11.251], [10.008, 3.449, 8.753], [2.604, 3.769, 14.006], [8.824, 2.146, 12.29], [3.748, 2.883, 22.438], [2.277, 6.652, 19.914], [8.991, 1.472, 21.953], [3.75, 1.511, 23.912], [2.0, 4.001, 22.136], [7.169, 0.198, 20.022], [0.249, 2.887, 22.433], [7.241, 2.74, 20.257], [5.377, 1.314, 19.791], [9.315, 7.974, 14.494], [5.496, 1.473, 21.952], [3.746, 6.771, 23.883], [5.304, 2.8, 18.185], [5.435, 7.808, 18.128], [7.379, 8.692, 16.423], [2.003, 9.258, 22.124], [5.561, 6.663, 19.796], [3.418, 5.037, 16.925], [7.248, 4.332, 23.956], [1.552, 5.14, 18.779], [3.745, 4.329, 23.958], [0.251, 8.141, 22.404], [5.496, 5.479, 23.522], [8.996, 3.998, 22.141], [2.357, 7.674, 18.128], [3.754, 9.567, 23.942], [9.001, 0.217, 23.53], [0.351, 8.939, 18.529], [5.496, 3.999, 22.146], [0.25, 4.332, 23.951], [7.251, 8.138, 22.408], [3.351, 3.875, 18.52], [0.247, 6.771, 23.876], [5.494, 6.726, 21.93], [3.661, 2.66, 20.28], [7.072, 9.212, 18.558], [5.505, 9.256, 22.127], [2.0, 6.731, 21.926], [10.373, 7.3, 17.343], [0.36, 4.956, 15.938], [7.245, 1.513, 23.914], [0.252, 9.569, 23.942], [0.25, 1.512, 23.903], [9.052, 1.072, 19.878], [3.752, 8.139, 22.406], [7.245, 6.772, 23.885], [7.19, 3.543, 18.377], [3.816, 7.975, 20.27], [6.739, 9.022, 13.642], [3.698, 0.188, 19.817], [8.992, 6.728, 21.927], [7.255, 9.568, 23.947], [3.925, 5.384, 19.812], [1.91, 2.5, 18.089], [0.526, 7.79, 20.177], [2.0, 5.479, 23.515], [8.744, 2.097, 18.169], [7.245, 2.885, 22.439], [0.177, 2.516, 20.322], [8.402, 9.559, 14.959], [8.998, 5.479, 23.517], [2.045, 6.753, 15.051], [7.104, 7.982, 20.194], [5.503, 0.217, 23.531], [2.004, 1.475, 21.951], [1.865, 1.248, 19.736], [9.0, 9.256, 22.125], [2.003, 0.217, 23.528], [0.268, 10.492, 20.043], [3.777, 9.275, 18.175], [1.711, 6.12, 16.899], [6.772, 5.3, 19.103], [9.009, 9.776, 18.402], [4.098, 9.246, 16.254], [6.461, 2.773, 10.818], [8.436, 4.408, 17.035], [10.21, 2.985, 16.773], [5.556, 0.0, 18.152], [5.408, 7.826, 15.345], [0.876, 5.197, 13.753], [10.253, 10.385, 15.49], [9.478, 5.418, 19.741], [7.645, 0.987, 14.387], [8.928, 6.351, 15.888], [7.209, 3.555, 13.669], [1.88, 10.209, 18.128], [3.163, 7.254, 10.428], [4.787, 1.414, 15.568]]}, "structure_after_r2SCAN": {"cell_angstrom": [10.5, 10.5, 29.0], "elements": "Si O Si Si Si O O Si O O Si O O O O O Si O Si O O O O Si O Si Si O O O O Si O O O Si Si Si O O O Si Si Si Si O Si O O O O O O Si O O Si O O O O O O O O O Si O O Si O O Hf Hf O O O O Hf O Hf O O O O O O O Hf O O O O Hf Hf O O O Hf Hf O O Hf Hf O O O Hf O O O O O O O Hf Hf O Hf O O O O O O O O Hf O Hf O Hf Hf O O Hf O Hf O Hf O Hf Hf O O O Rb O Tb O Tb Tb O Rb O Tb O O Rb Rb", "tags": "0001010000011000011101010110001101000011101101101010110000110100111010112122212111221112112122221221222122112211222122111122111212112112212211111111111111111111", "positions_angstrom": [[4.517, 4.554, 6.033], [3.075, 4.313, 6.726], [4.161, 9.939, 6.05], [7.702, 5.189, 13.414], [8.043, 7.101, 6.116], [4.286, 0.753, 10.042], [4.951, 3.144, 5.376], [3.866, 0.668, 8.531], [1.1, 3.578, 8.393], [8.564, 9.489, 8.482], [5.426, 1.963, 6.393], [7.455, 9.811, 11.006], [0.24, 1.217, 10.554], [9.339, 2.092, 8.121], [1.422, 2.11, 6.286], [8.844, 5.83, 5.519], [1.598, 0.598, 6.866], [7.044, 6.112, 14.545], [3.612, 0.365, 11.497], [8.175, 7.43, 10.214], [9.036, 8.365, 6.178], [3.284, 1.771, 12.208], [6.899, 2.22, 6.959], [8.479, 2.371, 13.882], [2.257, 0.732, 8.345], [6.838, 6.684, 10.787], [8.57, 9.018, 10.085], [7.51, 6.721, 7.613], [4.508, 1.939, 7.747], [8.569, 0.456, 6.224], [4.327, 7.808, 13.549], [0.599, 10.291, 11.273], [5.689, 4.797, 7.14], [2.297, 9.5, 13.884], [2.621, 10.382, 5.831], [6.006, 6.187, 7.912], [9.541, 4.578, 6.235], [8.461, 1.982, 6.74], [1.954, 7.216, 12.364], [5.942, 6.033, 9.518], [10.13, 9.196, 10.564], [9.264, 9.726, 7.014], [2.225, 2.611, 13.192], [2.745, 7.93, 13.606], [1.624, 3.633, 6.84], [1.828, 1.512, 14.318], [1.106, 10.526, 14.238], [5.227, 0.574, 5.578], [5.856, 7.85, 11.317], [0.638, 4.596, 5.975], [0.927, 3.088, 12.255], [5.017, 7.252, 7.191], [0.225, 10.524, 12.815], [6.278, 9.225, 12.118], [9.304, 4.631, 7.868], [4.519, 5.859, 5.042], [5.155, 7.275, 5.565], [0.322, 10.137, 7.059], [9.296, 5.358, 13.399], [4.928, 10.177, 12.13], [6.736, 7.377, 5.181], [9.78, 2.751, 14.691], [4.384, 8.617, 5.144], [4.37, 9.854, 7.69], [7.097, 5.506, 11.846], [9.747, 3.601, 10.307], [10.187, 2.479, 11.428], [8.979, 3.137, 5.718], [2.24, 10.035, 11.105], [10.008, 3.449, 8.753], [2.743, 4.003, 13.679], [8.873, 2.156, 12.253], [3.961, 3.042, 22.152], [2.472, 6.802, 19.644], [9.204, 1.631, 21.667], [3.963, 1.67, 23.626], [2.214, 4.16, 21.85], [7.385, 0.335, 19.777], [0.462, 3.045, 22.147], [7.43, 2.885, 19.958], [5.603, 1.462, 19.524], [9.525, 8.044, 14.17], [5.71, 1.631, 21.666], [3.959, 6.93, 23.597], [5.51, 2.948, 17.87], [5.643, 7.926, 17.843], [7.7, 8.624, 16.243], [2.216, 9.417, 21.838], [5.762, 6.794, 19.532], [3.658, 5.271, 16.638], [7.462, 4.49, 23.67], [1.747, 5.289, 18.481], [3.958, 4.488, 23.672], [0.464, 8.3, 22.118], [5.71, 5.638, 23.236], [9.21, 4.157, 21.855], [2.548, 7.844, 17.862], [3.967, 9.726, 23.656], [9.214, 0.375, 23.244], [0.576, 9.121, 18.256], [5.709, 4.158, 21.86], [0.464, 4.49, 23.665], [7.464, 8.296, 22.122], [3.612, 4.043, 18.22], [0.461, 6.93, 23.59], [5.707, 6.885, 21.644], [3.879, 2.829, 19.973], [7.307, 9.35, 18.337], [5.719, 9.414, 21.841], [2.214, 6.89, 21.64], [10.572, 7.454, 17.107], [0.571, 5.141, 15.646], [7.459, 1.672, 23.628], [0.466, 9.728, 23.656], [0.463, 1.671, 23.617], [9.274, 1.212, 19.611], [3.966, 8.297, 22.12], [7.459, 6.93, 23.599], [7.401, 3.671, 18.1], [4.021, 8.125, 19.966], [6.886, 9.069, 13.572], [3.926, 0.345, 19.582], [9.206, 6.886, 21.641], [7.468, 9.727, 23.661], [4.12, 5.542, 19.521], [2.177, 2.669, 17.792], [0.736, 7.957, 19.888], [2.213, 5.638, 23.229], [8.948, 2.225, 17.894], [7.459, 3.044, 22.153], [0.392, 2.679, 19.991], [8.649, 9.588, 14.793], [9.211, 5.638, 23.231], [2.134, 7.052, 14.821], [7.324, 8.1, 19.91], [5.716, 0.376, 23.245], [2.217, 1.634, 21.665], [2.093, 1.423, 19.468], [9.214, 9.415, 21.839], [2.217, 0.376, 23.242], [0.497, 10.651, 19.764], [3.98, 9.426, 17.986], [1.907, 6.297, 16.652], [6.938, 5.423, 18.815], [9.218, 9.94, 18.143], [4.277, 9.37, 16.052], [6.262, 2.736, 11.193], [8.725, 4.59, 16.879], [10.513, 3.191, 16.667], [5.78, 0.128, 17.898], [5.6, 7.836, 15.356], [1.022, 5.492, 13.5], [10.532, 10.341, 15.397], [9.654, 5.618, 19.468], [7.787, 1.01, 14.351], [9.111, 6.487, 15.735], [7.343, 3.585, 13.679], [2.118, 10.392, 17.872], [3.234, 7.369, 10.139], [4.972, 1.444, 15.377]]}, "notes_on_the_results": {"known_limit": "Where our DFT code holds a lanthanide's 4f shell in the core, it uses pslibrary's PAW files with an added f projector. That projector was set by agreement with VASP, so a repeat in VASP isn't wholly independent. "}, "run_times": ["melt and quench of 2 cells with the learned potential PET-MAD, 64 runs (160 atoms): 2,003 to 4,885 s each on 4 vCPUs (AMD EPYC, Intel Xeon).", "r²SCAN relaxation in our DFT code, 125 runs (160 atoms): 117 to 984 s each on 16 vCPUs (AMD EPYC, Intel Xeon).", "HSE06 single point in our DFT code, 4 runs (160 atoms): 508 to 634 s each on 16 vCPUs (AMD EPYC)."]}